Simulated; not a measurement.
{"formula": "Ca5FeO6", "space_group": "C2/m", "property": "dielectric response", "method": {"name": "r²SCAN+U (U = 2.5 eV on Fe) finite displacements for the vibrations and the Born charges, by forces and Berry phases, and HSE06 perturbation theory for the electronic permittivity, at 0 K, in its magnetic order", "program": "dft", "known_error": "In our tests of this method on magnetic insulators in which HSE06 gave a value, most of them with a U, the electronic permittivity was typically 5% from the measured one (12 crystals, whose mean errors reached 10%), and the static one typically 7% (15, many measured at room temperature, whose mean errors reached 21%)."}, "notes": ["Perturbation theory here doesn't take r²SCAN with spin, so the electronic permittivity is HSE06's, on the same structure.", "The indices and the reflectance, at normal incidence, hold well below the gap and above the vibrations, and the polarisability is by Clausius and Mossotti's relation. A single permittivity is a mean over directions, and the single index and the reflectance follow from the mean electronic permittivity. The principal indices are listed lowest first, and the birefringence is their spread.", "Tensors have x along a and y in the plane of a and b, and a Born tensor is that of the atom at its site's listed position, with a row for each direction of the field. An element's sites are numbered in the structure's order.", "The listed frequencies are harmonic, at Γ and transverse, with each degenerate set given once. Stability away from Γ wasn't calculated.", "The remaining notes are on the crystal's structure and ground state.", "In our tests on oxides, the gap in r²SCAN with a U missed measured ones by 0.5 eV on average, and was about as often too wide as too narrow.", "r²SCAN+U can choose the wrong magnetic order, or give one to a crystal that really has none."], "caution": "The crystal's structure or ground state is in some doubt; see the notes after the results.", "values": {"static_permittivity": 16.1, "electronic_permittivity": 3.55, "ionic_permittivity": 12.6, "refractive_index": 1.88, "principal_refractive_indices": [1.883, 1.883, 1.888], "birefringence": 0.006, "reflectance_below_the_gap": 0.094, "electronic_polarisability_Å3_per_formula_unit": 17.3, "static_permittivity_tensor": [[16.1, 0, 0.1], [0, 15.8, 0], [0.1, 0, 16.5]], "electronic_permittivity_tensor": [[3.56, 0, -0.01], [0, 3.55, 0], [-0.01, 0, 3.56]], "born_charges_e": [{"site": "Ca1", "mean": 2.41, "tensor": [[2.42, 0, 0.12], [0, 2.33, 0], [0.11, 0, 2.48]]}, {"site": "Ca2", "mean": 2.36, "tensor": [[2.27, 0, -0.08], [0, 2.35, 0], [-0.05, 0, 2.46]]}, {"site": "Ca3", "mean": 2.36, "tensor": [[2.45, 0, -0.01], [0, 2.4, 0], [-0.03, 0, 2.22]]}, {"site": "Fe", "mean": 2.13, "tensor": [[2.32, 0, -0.26], [0, 1.91, 0], [-0.26, 0, 2.16]]}, {"site": "O1", "mean": -2.31, "tensor": [[-2.4, 0, 0.16], [0, -2.23, 0], [0.16, 0, -2.3]]}, {"site": "O2", "mean": -2.34, "tensor": [[-2.35, 0.05, 0], [0.05, -2.32, 0.08], [0, 0.08, -2.34]]}], "infrared_active_frequencies_cm-1": [131, 140, 165, 198, 202, 206, 262, 276, 282, 297, 307, 348, 359, 361, 373, 390, 424, 443], "permittivity_that_each_adds": [0.96, 0.82, 0.02, 0.02, 1.91, 0.05, 2.25, 2.8, 1.36, 0.06, 0.91, 0.0, 0.33, 0.48, 0.02, 0.57, 0.01, 0.01], "other_optical_frequencies_cm-1": [201, 230, 234, 258, 260, 283, 302, 323, 337, 356, 358, 401, 408, 418, 491], "highest_polar_longitudinal_frequency_cm-1": 602}, "structure": {"cell": {"a": 5.752, "b": 10.073, "c": 5.743, "beta": 108.51}, "sites": [["Ca", "2a", 0, 0, 0], ["Ca", "4g", 0, 0.335, 0], ["Ca", "4h", 0, 0.1695, 0.5], ["Fe", "2d", 0, 0.5, 0.5], ["O", "4i", 0.2674, 0, 0.7313], ["O", "8j", 0.2484, 0.1646, 0.2476]], "relaxed_in": "r²SCAN+U (U = 2.5 eV on Fe)", "starting_structure": "a calculated one from the Alexandria database"}, "ground_state": {"method": "r²SCAN+U", "program": "dft", "energy_above_hull_meV_per_atom": 34, "magnetic_order": "antiferromagnetic", "kind_of_order_is_decided_in_this_method": false}, "notes_on_the_results": {"notes": ["Of the 12.6 that the ions add to the mean permittivity, 2.80 comes from the vibration at 276 cm⁻¹ (kinetic energy 66% O and 32% Ca), 2.25 from that at 262 cm⁻¹ (54% O and 44% Ca) and 1.91 from that at 202 cm⁻¹ (53% Ca, 24% O and 23% Fe). The lowest vibration that adds 0.1 or more is at 131 cm⁻¹ (72% Fe, 16% Ca and 13% O), and adds 0.96. The polar vibrations' mean frequency, weighted by what each adds and taken over inverse squares, is 223 cm⁻¹.", "The lowest optical vibration's kinetic energy is 72% Fe, 16% Ca and 13% O, and the highest one's 100% O.", "The structure's symmetry forbids piezoelectricity.", "For comparison, the crystal was relaxed again and calculated wholly in PBEsol, with a U of 3.5 eV on Fe. Its volume there is 1.7% smaller. Its gap on the k-mesh is then 2.73 eV. That gives a mean electronic permittivity of 4.10 and a static one of 18.2, with the lowest vibration at 126 cm⁻¹. That relaxation, and any run in PBEsol with phonons or Berry phases, count in this record's times, but not in its values.", "The remaining notes are on the crystal's structure and ground state.", "The lowest calculated mixture of competing phases rests on the fitted energy of Fe, with which that metal's compounds are usually off by 0.1 eV for each of its atoms, and seldom by over 0.3. Alloys and other metal-rich compounds of Fe are left out in r²SCAN+U, and one of them might lower the mixture.", "The magnetic order is undecided, since the lowest states are too close to rank with confidence.", "The gap depends on the order: in r²SCAN+U and on the same k-points, another state, with a net moment of 4.0 μB per formula unit, has a gap that is 0.25 eV narrower."]}, "run_times": {"this_property": ["r²SCAN+U finite-difference Γ-point phonons with their ground state (24 atoms, 48 k-points, spin-polarised): 18 min on 16 vCPUs (Intel Xeon).", "r²SCAN+U single point with Berry-phase polarisation, 21 runs (24 atoms, 75 k-points, spin-polarised): 21 s to 2.6 min each on 16 vCPUs (Intel Xeon), summing to 24 min.", "HSE06 single point (24 atoms, 18 k-points, spin-polarised): 5.6 min on 16 vCPUs (Intel Xeon).", "HSE06 DFPT permittivity and Born charges with their ground state (24 atoms, 18 k-points, further k-points of its own for the field's response, spin-polarised): 7.7 min on 32 vCPUs (Intel Xeon).", "PBEsol+U single point, 4 runs (24 atoms, spin-polarised): from 14 s (24 k-points, light settings) to 22 s (30 k-points) on 4 vCPUs (Intel Xeon), summing to 65 s.", "PBEsol+U single point (24 atoms, 147 k-points, spin-polarised): 24 s on 16 vCPUs (Intel Xeon).", "PBEsol+U search for the lowest filling of the orbitals, 2 runs (24 atoms, 12 k-points, spin-polarised, light settings): 12 to 50 s each on 4 vCPUs (Intel Xeon).", "PBEsol+U relaxation (24 atoms, 30 k-points, spin-polarised, 7 steps): 9 s on 16 vCPUs (AMD EPYC).", "PBEsol+U single point with band energies, 2 runs (24 atoms, 147 k-points, spin-polarised): 38 s (bands at 23 k-points) and 58 s (bands at 77 k-points) on 16 vCPUs (Intel Xeon).", "PBEsol+U DFPT Γ-point phonons, permittivity and Born charges with their ground state (24 atoms, 48 k-points, 96-point k-mesh for the field's response in a reduced basis, spin-polarised): 47 min on 16 vCPUs (Intel Xeon).", "Together these used 30 vCPU-hours."]}}